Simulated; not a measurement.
{"material": "amorphous SiO₂/largely crystalline HfO₂ with an oxide layer of 50% V and 50% Zr", "family": "dipole layers between amorphous silica and largely crystalline hafnia", "design": {"dopant": "V", "codopant": "Zr", "share": 50}, "added_cations_1e14_per_cm2": {"V": 3.63, "Zr": 3.63}, "method": "Learned potentials made this structure. NEP89 quenched the two films, and PET-MAD relaxed them, and then, with every mass set to 25 u, melted the middle of the stack at 5000 K, held it at 3200 K for 4.5 ps, cooled it to 1400 K in 9 ps and then to 100 K, and relaxed it. r²SCAN at 500 eV (PAW, Γ point, dipole correction) then relaxed it for up to 12 steps, towards 0.12 eV/Å. Atoms tagged 0 stayed where the potentials put them, and those tagged 2 moved as one body. The undoped stacks' and crystalline oxides' values were calculated beforehand in the DFT code, with the same PAW files. A threshold shift is the vacuum step of a blank, which is the same stack with a layer of HfO₂, less this stack's.", "check_against_measurements": "This method missed its check: for six elements, differences between mean shifts were 0.32 V off, where 0.25 was allowed and predicting no change gives 0.44. That supports a large change's direction, and not its size. The other quantities are unchecked. No measured shift was compared for V. No measured shift was compared for Zr.", "limits": "There is no silicon channel, gate metal or fixed charge, and the layer was put at the interface by hand. The potentials have no explicit long-range electrostatics. PET-MAD's energies favour large dipoles more than r²SCAN's do, so it probably exaggerates differences between layers. The slab's free faces can set its gap. The melt's height is fixed by an assumed volume for each oxide, which the added thickness mostly repeats.", "note": "This is one small glass. Its step scatters from glass to glass by 0.6 to 1.2 V, depending on the layer, so only the mean of many is a prediction. A state's shares are as the DFT code divides it among the atoms, and another division would give other shares.", "zero_of_the_shifts": "The blank only adds HfO₂ to HfO₂, which should shift nothing, yet its vacuum step lies 0.26 ± 0.05 V from that of the stack with no layer, for an unknown cause. So the zero of these shifts is unsure by about that much, and those from the blank were mostly more negative than the measured ones. This layer's mean shift is negative from the blank and positive from the stack with no layer, so the calculation doesn't show which way it moves a threshold.", "threshold_shift_of_all_cells_V": {"mean": -0.211, "standard_error": 0.069, "cells": 127, "mean_from_the_stack_with_no_layer": 0.052}, "r2SCAN": {"vacuum_step_hafnia_less_silica_eV": 0.101, "slab_gap_eV": 0.969, "highest_filled_state_shares": {"O": 0.94, "Si": 0.0, "Hf": 0.06, "V": 0.0, "Zr": 0.0}, "lowest_empty_state_shares": {"O": 0.26, "Si": 0.0, "Hf": 0.03, "V": 0.71, "Zr": 0.01}, "threshold_shift_V": -1.594, "largest_force_left_eV_per_angstrom": 0.114, "dopants": {"V": {"effective_coordination_number": 3.74, "oxygen_bond_angstrom": 1.736, "share_of_its_oxygens_on_Si": 0.06, "share_of_its_oxygens_on_Hf": 0.71}, "Zr": {"effective_coordination_number": 5.14, "oxygen_bond_angstrom": 2.078, "share_of_its_oxygens_on_Si": 0.17, "share_of_its_oxygens_on_Hf": 0.56}}, "Si_O_Si_bridges": 45, "oxygens_on_one_Si": 6, "O_O_bonds": 0}, "HSE06_on_that_structure": {"vacuum_step_hafnia_less_silica_eV": 0.175, "slab_gap_eV": 2.032}, "structure_from_the_learned_potentials": {"cell_angstrom": [10.5, 10.5, 30.0], "elements": "O Si Si O O Si Si O O Si O O Si O O O O O Si O O O O O O O O O Si O O Si O O O Si Si O O O Si O O O Si O O Si O O Si Si Si O Si O O O O Si O O Si Si Si O Si Si O O O O Hf Hf O Hf Hf O O O Hf Hf O O O O O O O O O O Hf O O O Hf Hf Hf O O O O O O Hf O Hf O O O O O O O O O Hf Hf Hf O O O Hf O O O Hf O O Hf Hf Hf O O Hf O O Hf O O Hf O Hf O O O O O O O V O V O O Zr O V O V O O Zr O O Zr O O Zr", "tags": "10001011111010010011000010101010111011110000100001011100011010100010011012111211221212221212222112122111222112121122222121111112121121222211112211111111111111111111111111", "positions_angstrom": [[10.182, 10.382, 10.465], [2.773, 7.508, 6.313], [5.548, 6.995, 7.117], [3.584, 1.217, 8.058], [2.674, 1.868, 10.472], [3.217, 6.475, 8.823], [10.423, 4.844, 10.762], [2.815, 3.433, 12.687], [3.966, 10.144, 10.218], [4.34, 9.789, 11.774], [8.301, 2.493, 9.44], [2.497, 7.604, 7.912], [9.58, 0.292, 14.971], [8.548, 8.969, 6.155], [0.393, 4.509, 6.892], [10.482, 8.604, 12.419], [6.854, 7.806, 7.629], [10.115, 5.268, 9.254], [3.858, 1.142, 9.633], [4.706, 8.218, 11.859], [9.142, 8.653, 8.725], [6.147, 5.694, 6.355], [2.276, 0.732, 5.925], [8.913, 0.657, 7.692], [1.265, 3.983, 10.722], [10.33, 0.14, 5.548], [10.124, 0.386, 13.386], [8.212, 4.478, 7.599], [9.761, 9.982, 12.037], [4.796, 1.503, 5.775], [9.195, 4.008, 11.406], [2.027, 4.667, 6.845], [3.225, 6.555, 10.436], [8.158, 9.835, 12.172], [5.224, 1.979, 9.957], [0.05, 9.358, 9.146], [5.366, 3.592, 9.78], [3.152, 10.171, 12.795], [5.675, 0.126, 12.141], [2.249, 7.448, 12.45], [6.69, 4.342, 7.056], [7.545, 0.778, 5.432], [4.416, 7.71, 6.161], [2.776, 3.269, 6.436], [7.127, 0.391, 11.518], [5.593, 3.934, 8.198], [2.401, 5.958, 5.877], [9.656, 5.201, 7.707], [9.346, 6.672, 7.096], [7.609, 1.908, 11.888], [8.824, 0.057, 6.16], [2.69, 3.364, 11.082], [0.889, 7.6, 11.548], [0.926, 8.229, 10.025], [1.202, 10.078, 6.253], [2.55, 5.073, 8.333], [4.798, 6.534, 8.477], [0.139, 6.178, 11.612], [3.985, 4.124, 10.426], [6.364, 1.635, 6.189], [6.631, 4.082, 10.682], [6.475, 1.238, 7.771], [7.95, 3.141, 10.893], [3.366, 1.736, 6.542], [7.773, 1.135, 8.754], [0.888, 9.844, 7.843], [3.723, 6.932, 11.967], [8.456, 7.984, 7.421], [6.737, 3.186, 5.944], [6.078, 1.536, 16.89], [7.286, 0.133, 9.92], [1.851, 8.677, 5.659], [8.23, 8.135, 16.864], [4.563, 2.239, 24.143], [6.364, 9.863, 20.423], [4.338, 8.206, 17.062], [0.897, 8.437, 20.452], [2.812, 1.091, 24.567], [9.057, 4.361, 17.238], [7.928, 6.594, 18.628], [2.809, 10.157, 23.039], [6.315, 10.155, 23.038], [1.031, 3.4, 15.982], [4.562, 3.492, 22.561], [4.496, 5.935, 13.035], [6.314, 8.782, 24.508], [9.812, 8.781, 24.519], [8.073, 8.744, 22.556], [10.022, 6.797, 16.646], [2.81, 6.343, 24.568], [2.51, 7.109, 17.071], [4.562, 0.768, 22.752], [9.81, 4.902, 23.044], [8.062, 6.02, 22.748], [6.313, 1.09, 24.566], [9.697, 7.263, 20.594], [9.776, 0.55, 19.251], [4.562, 7.49, 24.139], [6.095, 5.503, 19.254], [1.054, 8.744, 22.556], [8.065, 3.494, 22.559], [4.627, 1.44, 19.061], [2.365, 1.926, 20.206], [6.287, 4.721, 20.893], [1.061, 0.771, 22.75], [2.809, 4.903, 23.046], [4.561, 6.017, 22.753], [0.948, 3.486, 20.497], [3.66, 9.547, 15.789], [6.314, 3.532, 24.514], [1.29, 10.136, 19.151], [8.064, 0.771, 22.747], [9.874, 4.731, 20.709], [2.63, 1.776, 17.578], [1.061, 3.493, 22.563], [2.808, 8.783, 24.507], [6.312, 6.342, 24.566], [8.064, 2.238, 24.141], [6.312, 4.904, 23.043], [8.031, 8.313, 20.428], [4.563, 8.742, 22.556], [3.189, 10.118, 20.896], [2.766, 7.555, 20.606], [4.627, 8.411, 20.451], [4.13, 4.534, 18.606], [8.673, 9.187, 18.599], [0.934, 7.04, 18.988], [8.064, 7.49, 24.139], [4.546, 6.975, 18.861], [9.808, 3.53, 24.517], [6.149, 0.155, 18.486], [2.32, 10.171, 14.572], [1.059, 7.491, 24.14], [2.559, 4.817, 20.898], [9.809, 6.338, 24.568], [9.812, 10.152, 23.041], [9.812, 1.087, 24.568], [1.06, 6.018, 22.752], [2.68, 5.887, 19.249], [2.511, 1.672, 14.957], [0.585, 0.322, 15.704], [9.864, 5.765, 18.999], [2.812, 3.532, 24.518], [1.061, 2.237, 24.145], [9.751, 9.794, 20.889], [6.485, 3.852, 17.968], [7.557, 6.671, 15.484], [10.334, 1.768, 17.65], [1.312, 8.318, 15.007], [4.373, 3.944, 15.523], [4.989, 6.682, 15.972], [2.942, 0.582, 19.503], [9.635, 5.011, 14.465], [1.22, 1.877, 16.61], [1.1, 4.551, 18.733], [7.912, 1.259, 18.646], [2.586, 3.7, 14.594], [6.34, 8.944, 17.242], [8.636, 5.216, 15.672], [1.811, 5.641, 14.947], [1.238, 6.923, 15.906], [8.884, 9.429, 15.52], [10.175, 1.969, 20.426], [5.642, 5.462, 14.737], [8.719, 1.562, 15.438], [6.31, 7.306, 20.607], [7.947, 2.556, 17.031], [4.237, 9.535, 18.685], [7.238, 4.149, 15.282], [4.678, 2.942, 17.566]]}, "structure_after_r2SCAN": {"cell_angstrom": [10.5, 10.5, 30.0], "elements": "O Si Si O O Si Si O O Si O O Si O O O O O Si O O O O O O O O O Si O O Si O O O Si Si O O O Si O O O Si O O Si O O Si Si Si O Si O O O O Si O O Si Si Si O Si Si O O O O Hf Hf O Hf Hf O O O Hf Hf O O O O O O O O O O Hf O O O Hf Hf Hf O O O O O O Hf O Hf O O O O O O O O O Hf Hf Hf O O O Hf O O O Hf O O Hf Hf Hf O O Hf O O Hf O O Hf O Hf O O O O O O O V O V O O Zr O V O V O O Zr O O Zr O O Zr", "tags": "10001011111010010011000010101010111011110000100001011100011010100010011012111211221212221212222112122111222112121122222121111112121121222211112211111111111111111111111111", "positions_angstrom": [[10.215, 10.399, 10.419], [2.773, 7.508, 6.313], [5.548, 6.995, 7.117], [3.584, 1.217, 8.058], [2.754, 1.802, 10.489], [3.217, 6.475, 8.823], [10.471, 4.774, 10.718], [2.685, 3.658, 12.504], [4.114, 10.113, 10.118], [4.382, 9.829, 11.709], [8.293, 2.504, 9.431], [2.497, 7.604, 7.912], [9.659, 0.68, 14.745], [8.548, 8.969, 6.155], [0.393, 4.509, 6.892], [10.303, 8.507, 12.291], [6.854, 7.806, 7.629], [10.115, 5.268, 9.254], [3.932, 1.127, 9.612], [4.726, 8.254, 11.868], [9.142, 8.653, 8.725], [6.147, 5.694, 6.355], [2.276, 0.732, 5.925], [8.913, 0.657, 7.692], [1.186, 3.769, 10.476], [10.33, 0.14, 5.548], [10.339, 0.49, 13.19], [8.212, 4.478, 7.599], [9.798, 9.996, 11.98], [4.796, 1.503, 5.775], [9.198, 4.042, 11.398], [2.027, 4.667, 6.845], [3.215, 6.564, 10.428], [8.207, 9.964, 12.226], [5.281, 1.987, 9.952], [0.05, 9.358, 9.146], [5.373, 3.6, 9.767], [3.143, 10.34, 12.582], [5.706, 0.147, 12.142], [2.236, 7.676, 12.352], [6.69, 4.342, 7.056], [7.545, 0.778, 5.432], [4.416, 7.71, 6.161], [2.776, 3.269, 6.436], [7.15, 0.453, 11.534], [5.593, 3.934, 8.198], [2.401, 5.958, 5.877], [9.656, 5.201, 7.707], [9.346, 6.672, 7.096], [7.583, 1.983, 11.881], [8.824, 0.057, 6.16], [2.651, 3.345, 10.947], [0.863, 7.597, 11.493], [0.91, 8.203, 9.971], [1.202, 10.078, 6.253], [2.55, 5.073, 8.333], [4.798, 6.534, 8.477], [0.387, 6.06, 11.567], [3.954, 4.109, 10.312], [6.364, 1.635, 6.189], [6.632, 4.131, 10.65], [6.475, 1.238, 7.771], [7.949, 3.188, 10.873], [3.366, 1.736, 6.542], [7.773, 1.135, 8.754], [0.888, 9.844, 7.843], [3.663, 7.032, 11.934], [8.456, 7.984, 7.421], [6.737, 3.186, 5.944], [6.103, 2.06, 16.545], [7.322, 0.147, 9.941], [1.851, 8.677, 5.659], [8.126, 8.61, 16.58], [4.538, 2.888, 23.755], [6.343, 10.474, 20.099], [4.343, 8.747, 16.739], [0.9, 9.062, 20.066], [2.786, 1.739, 24.179], [9.127, 4.851, 16.904], [7.92, 7.107, 18.134], [2.784, 10.805, 22.652], [6.29, 10.804, 22.65], [1.198, 4.027, 15.74], [4.537, 4.141, 22.173], [4.309, 5.978, 13.009], [6.289, 9.431, 24.12], [9.788, 9.43, 24.131], [8.048, 9.393, 22.168], [10.006, 7.246, 16.266], [2.785, 6.992, 24.18], [2.509, 7.642, 16.717], [4.537, 1.416, 22.364], [9.785, 5.55, 22.656], [8.037, 6.669, 22.36], [6.288, 1.739, 24.178], [9.667, 7.886, 20.181], [9.786, 1.151, 18.859], [4.537, 8.138, 23.752], [6.076, 6.08, 18.85], [1.029, 9.392, 22.168], [8.04, 4.143, 22.171], [4.694, 1.984, 18.769], [2.412, 2.54, 19.881], [6.27, 5.347, 20.495], [1.036, 1.42, 22.363], [2.784, 5.552, 22.658], [4.536, 6.666, 22.365], [0.943, 4.097, 20.131], [3.631, 10.081, 15.491], [6.289, 4.18, 24.126], [1.274, 10.746, 18.78], [8.039, 1.419, 22.36], [9.877, 5.346, 20.351], [2.651, 2.274, 17.318], [1.036, 4.141, 22.176], [2.783, 9.432, 24.12], [6.287, 6.991, 24.178], [8.039, 2.886, 23.753], [6.287, 5.552, 22.655], [8.015, 8.964, 20.128], [4.538, 9.391, 22.168], [3.137, 10.693, 20.507], [2.746, 8.15, 20.222], [4.614, 9.005, 20.096], [4.126, 5.117, 18.246], [8.532, 9.794, 18.242], [0.912, 7.675, 18.592], [8.039, 8.138, 23.751], [4.521, 7.555, 18.516], [9.783, 4.178, 24.13], [6.214, 0.697, 18.127], [2.285, 10.703, 14.308], [1.034, 8.139, 23.752], [2.547, 5.431, 20.517], [9.784, 6.987, 24.18], [9.787, 10.8, 22.653], [9.787, 1.735, 24.181], [1.035, 6.667, 22.364], [2.664, 6.49, 18.88], [2.482, 2.206, 14.7], [0.621, 0.814, 15.514], [9.866, 6.364, 18.649], [2.787, 4.181, 24.131], [1.036, 2.885, 23.758], [9.726, 10.416, 20.496], [6.51, 4.4, 17.623], [7.558, 7.113, 15.135], [10.334, 2.379, 17.242], [1.274, 8.854, 14.697], [4.439, 4.386, 15.322], [5.034, 7.15, 15.756], [2.967, 1.214, 19.136], [9.704, 5.454, 14.157], [1.291, 2.448, 16.292], [1.083, 5.159, 18.368], [7.931, 1.866, 18.276], [2.683, 4.312, 14.326], [6.307, 9.489, 16.828], [8.758, 5.746, 15.388], [1.805, 6.208, 14.597], [1.226, 7.455, 15.584], [8.934, 9.849, 15.273], [10.194, 2.578, 20.003], [5.75, 5.875, 14.598], [8.777, 1.987, 15.034], [6.326, 7.92, 20.161], [7.981, 3.081, 16.607], [4.265, 10.104, 18.321], [7.333, 4.59, 15.033], [4.734, 3.488, 17.303]]}, "run_times": ["melt and quench of 2 cells with the learned potential PET-MAD, 64 runs (170 atoms): 2,926 to 6,431 s each on 4 vCPUs (AMD EPYC, Intel Xeon).", "r²SCAN relaxation, 128 runs (170 atoms): 110 to 1,240 s each on 16 vCPUs (AMD EPYC, Intel Xeon).", "HSE06 single point, 3 runs (170 atoms): 637 to 2,384 s each on 16 vCPUs (AMD EPYC, Intel Xeon)."]}